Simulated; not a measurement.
{"formula": "FeInTeO6", "space_group": "P4_2nm", "property": "phonon spectrum", "method": {"name": "harmonic phonons by finite displacements in r²SCAN+U", "program": "The DFT code for the forces and phonopy 4.13 for the interpolation, with our own scripts for the force constants and sums", "known_error": "In our tests of r²SCAN on magnetic insulators, mostly with a U, the highest optical frequency at Γ, without any longitudinal shift, was typically 1% from the measured one and at worst 35% (17 crystals), and the entropy, which lacks the spins' part, up to 22% too low (4)."}, "notes": ["The force constants are from frozen waves at 8 distinct wavevectors, on a superlattice that is at least 9 Å across.", "Its magnetic state has less symmetry than its space group, as has any distortion that comes with it, which can split modes, and where it makes two kinds of one named point, the softer is listed.", "The LO–TO splitting is from Born charges and ε∞ found by perturbation theory with PBEsol+U, on the crystal as relaxed in PBEsol+U, with a U of 3.5 eV on Fe, so the longitudinal modes and the highest frequency are less sure than the rest.", "On a superlattice under 10 Å across the displacements may be off by 5% or more, since it has few of the long waves on which they rest.", "The sums over the modes are given whether or not the crystal survives to each temperature, and leave out anharmonicity, thermal expansion and the spins' part.", "An instability between the calculated wavevectors could be missed, as could a weak one to a uniform strain.", "The Debye temperature is that of a Debye spectrum with the same mean frequency, and can lie far from the usual one, which rests on the sound waves.", "The dispersion's lines are in the reciprocal axes of the conventional cell, and run from Γ up to the wave that doubles the primitive cell. A point with * is interpolated, which is least sure for the lowest branches, and can make a real mode imaginary. At ζ = 0 the longitudinal modes have their shift for that direction. On a superlattice under 10 Å across, a low mode with * can be off by half or more, as one was in our test of HfVGe. The moments make some equivalent directions unlike. Each line is only one of those, and its indices don't say which.", "The values leave out spin–orbit coupling.", "The remaining notes are on the crystal's structure and ground state.", "In our tests on oxides, the gap in r²SCAN with a U missed measured ones by 0.5 eV on average, and was about as often too wide as too narrow.", "r²SCAN+U can choose the wrong magnetic order, or give one to a crystal that really has none."], "values": {"has_imaginary_modes": false, "highest_frequency_cm-1": 774, "optical_frequencies_at_gamma_cm-1": [97, 97, 109, 122, 122, 150, 162, 178, 178, 225, 225, 234, 248, 248, 251, 255, 271, 271, 283, 296, 296, 299, 304, 332, 332, 387, 400, 410, 410, 440, 460, 460, 480, 480, 507, 531, 556, 573, 588, 588, 613, 615, 615, 618, 625, 628, 628, 718, 730, 757, 773], "frequencies_at_zone_boundary_cm-1": {"Z": [58, 58, 66, 66, 128, 128, 133, 133, 134, 134, 178, 178, 207, 207, 222, 222, 247, 247, 273, 273, 278, 278, 301, 301, 322, 322, 328, 328, 394, 394, 416, 416, 451, 451, 484, 484, 515, 515, 563, 563, 588, 588, 610, 610, 615, 615, 628, 628, 643, 643, 732, 732, 767, 767], "A": [85, 85, 97, 98, 125, 125, 157, 174, 192, 192, 193, 213, 214, 214, 219, 225, 225, 225, 247, 247, 261, 267, 307, 309, 321, 321, 329, 329, 385, 385, 420, 420, 442, 448, 478, 478, 495, 504, 504, 514, 519, 528, 594, 594, 608, 608, 634, 634, 706, 709, 729, 731, 762, 765], "M": [85, 85, 93, 93, 121, 121, 139, 139, 180, 180, 204, 204, 222, 222, 233, 233, 255, 255, 257, 257, 264, 264, 304, 304, 308, 308, 323, 323, 391, 391, 412, 412, 442, 442, 484, 484, 501, 501, 507, 507, 523, 523, 592, 592, 609, 609, 634, 634, 708, 708, 728, 728, 764, 764], "X": [107, 107, 124, 124, 147, 147, 157, 157, 162, 162, 172, 172, 203, 203, 215, 215, 251, 251, 269, 269, 279, 279, 290, 290, 306, 306, 354, 354, 375, 375, 390, 390, 464, 464, 476, 476, 485, 485, 511, 511, 532, 532, 601, 601, 627, 627, 656, 656, 704, 704, 730, 730, 769, 769], "R": [116, 116, 128, 128, 148, 148, 156, 156, 158, 158, 178, 178, 209, 209, 214, 214, 249, 249, 261, 261, 263, 263, 282, 282, 318, 318, 358, 358, 370, 370, 398, 398, 456, 456, 477, 477, 490, 490, 521, 521, 526, 526, 602, 602, 629, 629, 648, 648, 707, 707, 735, 735, 765, 765]}, "dispersion_cm-1": {"(ζ, 0, 0)": {"ζ = 0": [0, 0, 0, 97, 97, 109, 122, 122, 150, 162, 178, 184, 225, 234, 235, 247, 251, 255, 267, 271, 277, 283, 296, 299, 304, 309, 332, 372, 387, 400, 410, 411, 440, 460, 461, 480, 498, 507, 531, 556, 573, 588, 596, 613, 615, 618, 618, 625, 628, 718, 730, 734, 757, 773], "ζ = 1/4*": [62, 84, 101, 108, 116, 128, 132, 142, 143, 170, 172, 173, 213, 217, 230, 237, 248, 263, 268, 272, 284, 286, 289, 295, 301, 309, 333, 371, 376, 390, 396, 401, 456, 461, 462, 476, 492, 500, 516, 538, 543, 558, 597, 603, 617, 622, 631, 657, 680, 714, 721, 740, 760, 772], "ζ = 1/2": [107, 107, 124, 124, 147, 147, 157, 157, 162, 162, 172, 172, 203, 203, 215, 215, 251, 251, 269, 269, 279, 279, 290, 290, 306, 306, 354, 354, 375, 375, 390, 390, 464, 464, 476, 476, 485, 485, 511, 511, 532, 532, 601, 601, 627, 627, 656, 656, 704, 704, 730, 730, 769, 769]}, "(ζ, ζ, 0)": {"ζ = 0": [0, 0, 0, 97, 97, 109, 122, 122, 150, 162, 178, 184, 225, 234, 235, 247, 251, 255, 267, 271, 277, 283, 296, 299, 304, 309, 332, 372, 387, 400, 410, 411, 440, 460, 461, 480, 498, 507, 531, 556, 573, 588, 596, 613, 615, 618, 618, 625, 628, 718, 730, 734, 757, 773], "ζ = 1/4*": [64, 83, 94, 123, 132, 132, 151, 155, 167, 168, 177, 187, 190, 207, 231, 241, 248, 255, 264, 268, 279, 280, 291, 299, 305, 316, 324, 357, 374, 386, 397, 412, 445, 465, 474, 479, 488, 494, 509, 526, 539, 554, 592, 605, 611, 618, 630, 659, 687, 714, 721, 739, 762, 773], "ζ = 1/2": [85, 85, 93, 93, 121, 121, 139, 139, 180, 180, 204, 204, 222, 222, 233, 233, 255, 255, 257, 257, 264, 264, 304, 304, 308, 308, 323, 323, 391, 391, 412, 412, 442, 442, 484, 484, 501, 501, 507, 507, 523, 523, 592, 592, 609, 609, 634, 634, 708, 708, 728, 728, 764, 764]}, "(0, 0, ζ)": {"ζ = 0": [0, 0, 0, 97, 97, 109, 122, 122, 150, 162, 178, 178, 225, 225, 234, 247, 248, 251, 256, 271, 271, 283, 296, 296, 299, 325, 332, 332, 387, 400, 410, 411, 460, 460, 480, 480, 507, 522, 556, 573, 588, 588, 607, 615, 615, 618, 625, 628, 628, 639, 730, 730, 759, 773], "ζ = 1/4*": [32, 32, 70, 86, 86, 116, 126, 126, 153, 160, 178, 178, 205, 223, 223, 239, 247, 247, 260, 272, 272, 293, 298, 298, 303, 327, 331, 331, 390, 398, 413, 413, 455, 456, 482, 482, 510, 520, 558, 570, 588, 588, 608, 613, 615, 615, 628, 628, 635, 642, 731, 732, 761, 771], "ζ = 1/2": [58, 58, 66, 66, 128, 128, 133, 133, 134, 134, 178, 178, 207, 207, 222, 222, 247, 247, 273, 273, 278, 278, 301, 301, 322, 322, 328, 328, 394, 394, 416, 416, 451, 451, 484, 484, 515, 515, 563, 563, 588, 588, 610, 610, 615, 615, 628, 628, 643, 643, 732, 732, 767, 767]}}, "density_of_states": {"bin_width_cm-1": 40, "percent_of_modes": [0, 1, 5, 9, 8, 7, 10, 8, 3, 6, 2, 6, 7, 5, 2, 8, 2, 3, 4, 4]}, "mean_frequency_cm-1": 382, "mean_frequency_by_element_cm-1": {"Fe": 241, "In": 179, "Te": 257, "O": 461}, "debye_temperature_of_the_mean_frequency_K": 734, "widest_gap_cm-1": 20, "branch_groups": [{"branches": 32, "range_cm-1": [0, 420], "kinetic_energy_percent": {"O": 48, "In": 18, "Fe": 18, "Te": 16}}, {"branches": 20, "range_cm-1": [440, 740], "kinetic_energy_percent": {"O": 94}}, {"branches": 2, "range_cm-1": [757, 774], "kinetic_energy_percent": {"O": 98}}], "zero_point_energy_meV_per_atom": 71.1, "vibrational_free_energy_meV_per_atom": {"50 K": 71, "100 K": 70, "200 K": 62, "298 K": 48, "600 K": -32, "1000 K": -193}, "vibrational_entropy_J_per_K_mol_atoms": {"50 K": 0.8, "100 K": 3.8, "200 K": 11.0, "298 K": 17.6, "600 K": 32.3, "1000 K": 44.4}, "isochoric_heat_capacity_J_per_K_mol_atoms": {"50 K": 2.1, "100 K": 6.9, "200 K": 14.3, "298 K": 18.5, "600 K": 22.9, "1000 K": 24.2}, "isochoric_specific_heat_at_298_K_J_per_g_K": 0.422, "mean_on_site_force_constant_N_per_m": {"Fe": 223, "In": 287, "Te": 687, "O": 232}, "rms_displacement_along_one_axis_at_298_K_Å": {"Fe": 0.064, "In": 0.063, "Te": 0.051, "O": 0.076}, "rms_displacement_along_one_axis_at_0_K_Å": {"Fe": 0.039, "In": 0.032, "Te": 0.027, "O": 0.054}, "rms_displacement_by_axis_at_298_K_Å": {"Fe": {"c": 0.057, "perpendicular to c": 0.068}, "In": {"c": 0.054, "perpendicular to c": 0.067}, "Te": {"c": 0.047, "perpendicular to c": 0.052}, "O": {"c": 0.066, "perpendicular to c": 0.081}}}, "structure": {"cell": {"a": 4.716, "c": 9.378}, "sites": [["Fe", "2a", 0, 0, 0], ["In", "2a", 0, 0, 0.3302], ["Te", "2a", 0, 0, 0.6645], ["O", "4c", 0.182, 0.182, 0.8249], ["O", "4c", 0.1966, 0.1966, 0.5135], ["O", "4c", 0.2101, 0.2101, 0.1571]], "relaxed_in": "r²SCAN+U (U = 2.5 eV on Fe)", "starting_structure": "a calculated one from the Alexandria database"}, "ground_state": {"method": "r²SCAN+U", "program": "dft", "energy_above_hull_meV_per_atom": 25, "magnetic_order": "antiferromagnetic"}, "notes_on_the_results": {"notes": ["The optical frequencies at Γ are without the shift of the longitudinal modes, which takes none above the highest.", "The zone's boundary is listed only where a wave doubles the cell. The softest mode there has 38% of its kinetic energy on In, 30% on Te, 20% on O and 12% on Fe, and moves the atoms mostly perpendicular to c. In moves furthest.", "The forces are those of its calculated antiferromagnetic order at 0 K."]}, "run_times": {"this_property": ["r²SCAN+U single point, 244 runs (spin-polarised): from 30 s (36 atoms, 64 k-points) to 2.5 min (72 atoms, 32 k-points) on 16 vCPUs (AMD EPYC), summing to 5.7 h.", "PBEsol+U single point (36 atoms, 24 k-points, spin-polarised): 42 s on 4 vCPUs (AMD EPYC).", "PBEsol+U single point (36 atoms, 90 k-points, spin-polarised): 43 s on 16 vCPUs (AMD EPYC).", "PBEsol+U relaxation (36 atoms, 24 k-points, spin-polarised, 5 steps): 23 s on 16 vCPUs (AMD EPYC).", "PBEsol+U single point with band energies, 2 runs (36 atoms, 90 k-points, spin-polarised): 48 s (bands at 5 k-points) and 51 s (bands at 66 k-points) on 16 vCPUs (AMD EPYC).", "PBEsol+U DFPT permittivity and Born charges with their ground state (36 atoms, 60 k-points, further k-points of its own for the field's response, spin-polarised): 5.1 min on 16 vCPUs (AMD EPYC).", "phonopy, phonon spectrum and thermal properties from given force constants (18 atoms): 12 s on 4 vCPUs (Intel Xeon).", "phonopy, phonon density of states from given force constants (18 atoms): 5 s on 4 vCPUs (Intel Xeon).", "phonopy, phonon dispersion from given force constants (18 atoms): 2 s on 4 vCPUs (Intel Xeon).", "Together these used 93 vCPU-hours."]}}